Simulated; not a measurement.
{"formula": "Cs2Pr2ThTe6", "space_group": "C2/m", "property": "effective masses", "method": {"name": "r²SCAN+rVV10 without spin–orbit coupling or phonons, as the bare bands' conductivity masses, averaged over each edge's carriers at 300 K", "program": "Our DFT code and BoltzTraP2 26.3.1", "known_error": "We have no test on the bands of thorium, whose masses depend strongly on the functional."}, "notes": ["A carrier's mass is the harmonic mean over directions.", "The distance to the next band is the least at one k-point, among the states within 0.1 eV of the edge.", "Real 4f levels, which are left out, can lie within the gap, and then take the place of a band edge.", "In reality an actinide's 5f bands are much changed by spin–orbit coupling and by correlation, which are left out, so the figures for any edge that is made of them are only a rough guide.", "Coordinates of k are in the reciprocal axes of the conventional cell.", "The remaining notes are on the crystal's structure and ground state.", "Pr is calculated as trivalent, with its 4f electrons held in the core, so their moment and levels are left out. Its PAW file is pslibrary's, regenerated with an added f projector that was set by agreement with VASP.", "The gap in r²SCAN+rVV10 is typically 20 to 30% too narrow, by our tests.", "With spin–orbit coupling a gap in r²SCAN+rVV10 is usually too narrow, so it needn't be nearer the real one than the gap without.", "The ground state's values with spin–orbit coupling are our DFT code's without it, plus the changes that VASP finds in r²SCAN, since our DFT code can't add it with our PAW files that hold 4f electrons in the core."], "caution": "The crystal's structure or ground state is in some doubt; see the notes after the results.", "structure": {"cell": {"a": 7.925, "b": 13.713, "c": 9.438, "beta": 106.58}, "sites": [["Cs", "4g", 0, 0.1689, 0], ["Pr", "4h", 0, 0.3329, 0.5], ["Th", "2c", 0, 0, 0.5], ["Te", "4i", 0.2618, 0, 0.3042], ["Te", "8j", 0.2313, 0.1627, 0.6967]], "relaxed_in": "r²SCAN+rVV10", "starting_structure": "a calculated one from the Alexandria database"}, "values": {"electron_mass_mₑ": 0.66, "electron_masses_by_direction_mₑ": {"along b": 0.49, "at 5° from a": 0.6, "at 5° from the normal to the ab plane": 1.2}, "electron_density_of_states_mass_mₑ": 1.4, "effective_density_of_conduction_states_at_300_K_per_cm3": 4e+19, "conduction_bottom_at": "zone-boundary point k = (0, 1, 0)", "distance_to_the_next_conduction_band_eV": 0.15, "hole_mass_mₑ": 0.79, "hole_masses_by_direction_mₑ": {"along a": 0.5, "along b": 0.58, "normal to the ab plane": 14}, "hole_density_of_states_mass_mₑ": 1.8, "effective_density_of_valence_states_at_300_K_per_cm3": 5.9e+19, "valence_top_at": "Γ", "distance_to_the_next_valence_band_eV": 0.0}, "ground_state": {"method": "r²SCAN+rVV10", "program": "our DFT code", "energy_above_hull_meV_per_atom": 10, "magnetic_order_without_4f_moments": "none"}, "notes_on_the_results": {"notes": ["The remaining notes are on the crystal's structure and ground state.", "The ground state's band edges weren't searched for again with spin–orbit coupling, so its gap with that may be too wide."]}, "run_times": {"this_property": ["Our DFT code, r²SCAN+rVV10 single point with band energies, 6 runs (11 atoms, 3×3×3 k-mesh): from 11 s (bands at 38 k-points) to 38 s (bands at 320 k-points) on 16 vCPUs (Intel Xeon), summing to 3.1 min.", "BoltzTraP2, band interpolation and Boltzmann transport (11 atoms, 7 bands, 771 irreducible k-points): 24 s on 4 vCPUs (AMD EPYC).", "Together these used 51 vCPU-minutes."]}}